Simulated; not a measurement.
{"formula": "Rb3As", "space_group": "P6_3/mmc", "property": "shifts of the vibrations at Γ with pressure", "method": {"name": "harmonic modes at Γ, from force constants by displacements in r²SCAN+rVV10, in cells with 1% less and more volume, with the shape and atoms relaxed", "program": "The DFT code, with our own scripts for the modes and their slopes", "known_error": "In our tests on 14 insulators without moments, half of 62 measured slopes, all under 10 cm⁻¹ per GPa, were met within 0.4, and nine in ten within 1.1."}, "notes": ["A Grüneisen parameter is −d ln ν/d ln V, and a slope is that times the frequency over the bulk modulus, both at zero pressure and 0 K.", "Under 50 cm⁻¹ neither a Grüneisen parameter nor a slope counts as a value, since a small error in the forces can change them much.", "In our tests, two codes' Grüneisen parameters differed by up to 0.15 for lines above 170 cm⁻¹, and mostly by up to 0.4 for those from 90 to 150, and none under 90 was compared. For a line near 90 cm⁻¹ that pressure softens fast, they were −5.9 and −4.4.", "Polar modes are taken at their transverse frequencies."], "caution": "Some of these results are doubtful; see the notes after them.", "structure": {"cell": {"a": 6.023, "c": 10.624}, "sites": [["Rb", "2b", 0, 0, 0.25], ["Rb", "4f", "1/3", "2/3", 0.5818], ["As", "2c", "1/3", "2/3", 0.25]], "relaxed_in": "r²SCAN+rVV10", "starting_structure": "a calculated one from the Materials Project"}, "values": {"highest_mode_slope_cm-1_per_GPa": 13.9, "highest_mode_gruneisen_parameter": 1.7, "least_gruneisen_parameter_of_modes_from_50_cm-1": 0.9, "modes": [{"frequency_cm-1": 34, "symmetry": "A2u", "allowed_in": "infrared", "gruneisen_parameter": null, "slope_cm-1_per_GPa": null, "kinetic_energy_and_motion": "Rb 86%"}, {"frequency_cm-1": 36, "symmetry": "E2g", "allowed_in": "Raman", "gruneisen_parameter": null, "slope_cm-1_per_GPa": null, "kinetic_energy_and_motion": "Rb 58%, As 42%"}, {"frequency_cm-1": 38, "symmetry": "B1g", "allowed_in": "neither Raman nor infrared", "gruneisen_parameter": null, "slope_cm-1_per_GPa": null, "kinetic_energy_and_motion": "Rb 97%"}, {"frequency_cm-1": 40, "symmetry": "E2u", "allowed_in": "neither Raman nor infrared", "gruneisen_parameter": null, "slope_cm-1_per_GPa": null, "kinetic_energy_and_motion": "Rb 100%"}, {"frequency_cm-1": 60, "symmetry": "E1g", "allowed_in": "Raman", "gruneisen_parameter": 0.9, "slope_cm-1_per_GPa": 4.0, "kinetic_energy_and_motion": "Rb 100%"}, {"frequency_cm-1": 64, "symmetry": "B1g", "allowed_in": "neither Raman nor infrared", "gruneisen_parameter": 1.5, "slope_cm-1_per_GPa": 7.3, "kinetic_energy_and_motion": "Rb 99%"}, {"frequency_cm-1": 66, "symmetry": "E1u", "allowed_in": "infrared", "gruneisen_parameter": 1.5, "slope_cm-1_per_GPa": 7.6, "kinetic_energy_and_motion": "Rb 69%, As 31%; stretches Rb–As"}, {"frequency_cm-1": 69, "symmetry": "E2g", "allowed_in": "Raman", "gruneisen_parameter": 1.5, "slope_cm-1_per_GPa": 7.6, "kinetic_energy_and_motion": "Rb 88%"}, {"frequency_cm-1": 91, "symmetry": "A2u", "allowed_in": "infrared", "gruneisen_parameter": 2.0, "slope_cm-1_per_GPa": 13.7, "kinetic_energy_and_motion": "As 63%, Rb 37%; stretches Rb–As"}, {"frequency_cm-1": 93, "symmetry": "A1g", "allowed_in": "Raman", "gruneisen_parameter": 1.6, "slope_cm-1_per_GPa": 11.5, "kinetic_energy_and_motion": "Rb 100%"}, {"frequency_cm-1": 97, "symmetry": "B2u", "allowed_in": "neither Raman nor infrared", "gruneisen_parameter": 1.5, "slope_cm-1_per_GPa": 11.2, "kinetic_energy_and_motion": "Rb 100%"}, {"frequency_cm-1": 104, "symmetry": "B1g", "allowed_in": "neither Raman nor infrared", "gruneisen_parameter": 1.2, "slope_cm-1_per_GPa": 9.2, "kinetic_energy_and_motion": "As 96%; stretches Rb–As"}, {"frequency_cm-1": 107, "symmetry": "E1u", "allowed_in": "infrared", "gruneisen_parameter": 1.8, "slope_cm-1_per_GPa": 14.2, "kinetic_energy_and_motion": "Rb 54%, As 46%; stretches Rb–As"}, {"frequency_cm-1": 107, "symmetry": "E2g", "allowed_in": "Raman", "gruneisen_parameter": 1.7, "slope_cm-1_per_GPa": 13.9, "kinetic_energy_and_motion": "Rb 53%, As 47%; stretches Rb–As"}], "bulk_modulus_GPa": 13, "percent_change_of_axes_for_1_percent_of_volume": {"a": 0.33, "c": 0.35}}, "ground_state": {"method": "r²SCAN+rVV10", "program": "dft", "energy_above_hull_meV_per_atom": 0, "magnetic_order": "none"}, "notes_on_the_results": {"notes": ["Its harmonic spectrum, by frozen waves, leaves it unsettled whether any mode is imaginary. The lowest came out at 16i cm⁻¹ at K.", "The remaining notes are on the crystal's structure and ground state.", "In r²SCAN+rVV10, a gap as narrow as this crystal's is often half the real one, or less."]}, "run_times": {"this_property": ["r²SCAN+rVV10 relaxation in a fixed cell, 5 runs (8 atoms, 144 k-points): from 7 s to 9 s (both of those: 1 step) on 16 vCPUs (AMD EPYC), summing to 40 s.", "r²SCAN+rVV10 finite-difference Γ-point phonons with their ground state, 4 runs (8 atoms): from 56 s (144 k-points) to 2.2 min (600 k-points) on 16 vCPUs, summing to 6.3 min.", "Together these used 1.8 vCPU-hours."]}}